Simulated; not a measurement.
{"title": "Diffusion of O through TaC, as an interstitial", "series": ["Light impurities in TaC, between the sites", "O in conducting carbides, between the sites"], "method": "Plane-wave PAW DFT in VASP 6.6.1, in a neutral periodic cell of the ideal crystal, of fixed size, with no spin–orbit coupling. The supercells have no spin, though PBEsol tested the guest's main structures for a moment. The learned potentials PET-OMat-S 1.0 and PET-MAD-S 1.6 proposed structures and shaped the optimiser's steps, and give none of the values. r²SCAN relaxed them with quicker settings: a coarse 2×2×2 k-mesh, a smearing of 0.2 eV, a cutoff of 400 eV, and softer PAW datasets, some with fewer semicore shells. Those also gave the guest's force constants, by central differences with the host held still. Its final energies are single points at 500 eV, with the recommended or harder datasets, on a 5×5×5 mesh in the coarse mesh's density (Harris's energy), extrapolated from a smearing of 0.1 eV to none. For those each structure was given any symmetry that it had within 0.1 Å, and stretched to those datasets' lattice, which was relaxed at 800 eV. r²SCAN+rVV10, PBEsol and RPBE gave single points at those structures on the coarse mesh, stretched to each one's own lattice (for r²SCAN+rVV10 only to first order, by the pressure), and take r²SCAN's correction for the mesh and its force constants. Each relaxed its own gases and elements.", "search": "Between them the potentials found 22 forms and tried 206 paths. r²SCAN's runs on those that could matter numbered 40 for single points, 2 for relaxations and 3 for searches for saddles. Each new saddle that converged was followed down to its ends. Twenty random cases were searched again, harder and from another seed but with the same potentials. They gave no path that was over 0.02 eV (1%) lower. The guest may push out a host atom that stays near, but the crystal has no other defect. In a real film, grain boundaries are often much faster than the lattice.", "definitions": "A migration barrier is the highest saddle of the lowest path found on which the guest can travel without end in those directions, over its lowest form. Directions are on the conventional cell's three axes. The diffusivity is a lone interstitial's, from harmonic transition-state theory for each hop found, summed over the crystal's network of them. It counts only the guest's own vibrations, and leaves out the host's, tunnelling, recrossing, expansion, melting and changes of phase. The theory fails where a barrier is under a few kT, and an error of 0.1 eV is 0.75 decades at 400 °C. The activation energy and D₀ are those of the tangent to ln D against 1/kT. The permeability is the interstitials' steady flux times a film's thickness, with 1 bar of each named gas on one side and no guest on the other. It assumes a dilute solution, surfaces in equilibrium with the gases, and that no compound of the guest forms, so under a reactive gas it's only a coefficient, to be scaled down to the guest's real activity. A relaxation volume is the defect's swelling of the crystal at a fixed shape: the rise in the cell's pressure times its volume, over the bulk modulus for an even scaling of the perfect crystal. A free crystal's can differ much where the crystal is anisotropic or its atoms shift under pressure, and a small one even in sign. The strain energy is roughly what the even swelling would release, and hasn't been taken off.", "known_errors": "The main method was set against measurements of B, C, N or O in compounds: 1 of its activation energies was off by 8% (0.17 eV too high). That had too few cases for a verdict. Any other quantity here is unchecked. In tests, a still finer mesh moved barriers by up to 0.04 eV (3%) in eight cases, harder datasets at 600 eV by up to 0.01 eV (1%) in six, and a self-consistent density by as much in five. The fine mesh's own correction can be 0.2 eV (about 10%), so the path that the coarse one chose may not be quite the lowest. The cell's size wasn't tested. Relaxation volumes come from the coarse mesh, and were up to 12% off for five interstitials, and probably about 20% for copper's vacancy, though one doubtful test gave 50%. A hop that seemed to lie well under the highest had only one single point, which can miss its top.", "host": {"name": "TaC", "structure": "rock salt", "space_group": "Fm-3m (225)", "r²SCAN lattice constants, Å": [4.467, 4.467, 4.467], "r²SCAN bulk modulus, under a uniform stretch with no relaxation, GPa": 339, "supercell": "128 sites, about 13 Å or more from their images", "formation energy, eV per atom": {"r²SCAN": -0.72, "r²SCAN+rVV10": -0.72, "PBEsol": -0.67, "RPBE": -0.64}, "r²SCAN mean Bader charges, e": {"Ta": 1.94, "C": -1.94}}, "traps": "In r²SCAN, the C vacancy binds this guest by 5.00 eV. In r²SCAN, the Ta vacancy binds this guest by 2.81 eV. That vacancy isn't a plain one: with the guest a host atom leaves its site. With vacancies in equilibrium, r²SCAN has at most about 10^-34 of the guests as interstitials at 400 °C. So a measured diffusivity would be that much lower, unless the guest moves faster with vacancies, which wasn't calculated. Such traps lower the effective diffusivity, but not the steady permeation by interstitials.", "values": {"migration barrier in all three dimensions, eV": {"static": {"r²SCAN": 0.96, "r²SCAN+rVV10": 0.94, "PBEsol": 0.87, "RPBE": 0.88}, "with zero-point energies": {"r²SCAN": 0.92, "r²SCAN+rVV10": 0.9, "PBEsol": 0.83, "RPBE": 0.84}}, "agreement": "r²SCAN, r²SCAN+rVV10, PBEsol and RPBE put the lowest static barrier from 0.87 to 0.96 eV, a spread of 9% of r²SCAN's value.", "diffusivity": {"log₁₀ D, with D in m²/s": {"100 °C": {"r²SCAN": -19.5, "r²SCAN+rVV10": -19.2, "PBEsol": -18.2, "RPBE": -18.4}, "400 °C": {"r²SCAN": -13.8, "r²SCAN+rVV10": -13.6, "PBEsol": -13.1, "RPBE": -13.2}, "800 °C": {"r²SCAN": -11.1, "r²SCAN+rVV10": -11.0, "PBEsol": -10.7, "RPBE": -10.8}}, "activation energy at 400 °C, eV": {"r²SCAN": 0.95, "r²SCAN+rVV10": 0.93, "PBEsol": 0.86, "RPBE": 0.87}, "log₁₀ D₀ at 400 °C, with D₀ in m²/s": {"r²SCAN": -6.7, "r²SCAN+rVV10": -6.7, "PBEsol": -6.7, "RPBE": -6.7}}, "log₁₀ of the permeability, in atoms m⁻¹ s⁻¹": {"under O₂": {"100 °C": {"r²SCAN": -22.4, "r²SCAN+rVV10": -21.1, "PBEsol": -23.1, "RPBE": -28.2}, "400 °C": {"r²SCAN": -4.5, "r²SCAN+rVV10": -3.8, "PBEsol": -4.9, "RPBE": -7.7}, "800 °C": {"r²SCAN": 3.9, "r²SCAN+rVV10": 4.3, "PBEsol": 3.6, "RPBE": 1.8}}, "under H₂O and H₂": {"100 °C": {"r²SCAN": -50.7, "r²SCAN+rVV10": -49.4, "PBEsol": -53.5, "RPBE": -55.0}, "400 °C": {"r²SCAN": -19.0, "r²SCAN+rVV10": -18.3, "PBEsol": -20.6, "RPBE": -21.4}, "800 °C": {"r²SCAN": -4.2, "r²SCAN+rVV10": -3.7, "PBEsol": -5.2, "RPBE": -5.7}}}}, "the lowest form, in r²SCAN": {"form": "The guest lies 0.94 Å from the nearest site, which is one of C.", "guest's nearest atoms' distances, Å": {"C": [1.37]}, "guest's Bader charge, e": -1.31, "guest's Bader volume, Å³": 7.8, "quanta of the guest's vibrations, meV": [70, 70, 99], "relaxation volume, Å³": 10.7, "strain energy of the fixed cell, eV": 0.08, "atoms around the guest (x y z from it, Å)": "C -0.79 -0.79 -0.79; Ta -0.57 -0.57 1.91; Ta -0.57 1.91 -0.57; Ta 1.91 -0.57 -0.57; C -0.53 1.74 1.74; C 1.74 -0.53 1.74; C 1.74 1.74 -0.53; Ta 1.70 1.70 1.70; Ta -2.90 -0.59 -0.59; Ta -0.59 -2.90 -0.59; Ta -0.59 -0.59 -2.90; C 1.68 -2.76 -0.54; C -2.76 1.68 -0.54; C 1.68 -0.54 -2.76; C -0.54 1.68 -2.76; C -2.76 -0.54 1.68; C -0.54 -2.76 1.68"}, "the highest saddle for travel in all three dimensions, in r²SCAN": {"on a hop in which": "the guest moves 0.99 Å", "form": "The guest lies 1.46 Å from the nearest site, which is one of C.", "guest's nearest atoms' distances, Å": {"C": [1.77], "Ta": [2.01, 2.01, 2.01]}, "guest's Bader charge, e": -1.13, "guest's Bader volume, Å³": 7.2, "quanta of the guest's vibrations across the path, meV": [81, 81], "relaxation volume, Å³": 10.1, "strain energy of the fixed cell, eV": 0.08, "atoms around the guest (x y z from it, Å)": "C 1.02 -1.02 1.02; Ta -1.53 -0.93 0.93; Ta 0.93 -0.93 -1.53; Ta 0.93 1.53 0.93; C -1.50 -0.91 -1.50; C -1.50 1.50 0.91; C 0.91 1.50 -1.50; Ta -1.36 1.36 -1.36; Ta 0.87 -3.12 0.87; Ta 0.87 -0.87 3.12; Ta 3.12 -0.87 0.87; C 0.85 1.40 3.09; C 0.85 -3.09 -1.40; C 3.09 1.40 0.85; C 3.09 -0.85 -1.40; C -1.40 -3.09 0.85; C -1.40 -0.85 3.09"}, "path": {"about": "These hops can be repeated without end, with any steps between forms that differ by under 0.35 Å, which are taken to have no barrier and aren't listed. Energies here are r²SCAN's with the quicker settings, which can be 0.1 eV or more off, over form A, which is the lowest. A form with no energy wasn't fully relaxed in DFT, and its shape may be a learned potential's.", "forms": {"A": {"energy, eV": 0.0, "form": "The guest lies 0.94 Å from the nearest site, which is one of C.", "guest's nearest atoms' distances, Å": {"C": [1.37]}}, "B": {"energy, eV": null, "form": "The guest lies 1.93 Å from the nearest site, which is one of Ta.", "guest's nearest atoms' distances, Å": {"Ta": [2.05, 2.05, 2.05, 2.05], "C": [2.15, 2.15, 2.16, 2.16]}}}, "hops": [{"from": "A", "to": "B", "in which": "the guest moves 0.99 Å", "top, eV": 1.01}, {"from": "B", "to": "A", "in which": "the guest moves 0.99 Å", "top, eV": 1.01}, {"from": "A", "to": "A", "top, eV": null, "note": "No saddle was shown to join these forms. The path is a learned potential's or a straight one, which DFT checked only by single points."}]}, "run_times": ["a perfect crystal, relaxed in r²SCAN in VASP, 4 runs (1 to 2 atoms): 60 to 200 s each on 32 vCPUs (AMD EPYC).", "a perfect crystal, relaxed in PBEsol in VASP, 3 runs (1 to 2 atoms): 45 to 65 s each on 32 vCPUs (AMD EPYC, Intel Xeon).", "a perfect crystal, relaxed in RPBE in VASP, 3 runs (1 to 2 atoms): 35 to 79 s each on 32 vCPUs (AMD EPYC, Intel Xeon).", "a perfect crystal, relaxed in r²SCAN+rVV10 in VASP, 3 runs (1 to 2 atoms): 43 to 73 s each on 32 vCPUs (AMD EPYC).", "a reference gas, relaxed in r²SCAN in VASP, with its vibrations, 3 runs (2 to 3 atoms): 197 to 478 s each on 16 vCPUs (AMD EPYC).", "a reference gas, relaxed in PBEsol in VASP, with its vibrations, 3 runs (2 to 3 atoms): 195 to 297 s each on 16 vCPUs (AMD EPYC, Intel Xeon).", "a reference gas, relaxed in RPBE in VASP, with its vibrations, 3 runs (2 to 3 atoms): 90 to 297 s each on 16 vCPUs (AMD EPYC, Intel Xeon).", "a reference gas, relaxed in r²SCAN+rVV10 in VASP, with its vibrations, 3 runs (2 to 3 atoms): 550 to 1,077 s each on 16 vCPUs (AMD EPYC).", "single points in r²SCAN and r²SCAN+rVV10 in VASP, with Bader charges by critic2, and r²SCAN's levels on the fine mesh, 3 runs (128 to 129 atoms): 4,602 to 5,516 s each on 32 vCPUs (AMD EPYC, Intel Xeon).", "a PBEsol single point in VASP, on the coarse mesh, 3 runs (128 to 129 atoms): 874 to 983 s each on 16 vCPUs (AMD EPYC, Intel Xeon).", "a RPBE single point in VASP, on the coarse mesh, 3 runs (128 to 129 atoms): 1,079 to 1,470 s each on 16 vCPUs (AMD EPYC, Intel Xeon).", "a search for forms and paths with the learned potential PET-OMat-S 1.0, which only proposes structures (129 atoms): 599 s on 8 vCPUs (AMD EPYC).", "a search for forms and paths with the learned potential PET-MAD-S 1.6, which only proposes structures (129 atoms): 5,961 s on 8 vCPUs (Intel Xeon).", "the choice of the next runs, with any further paths from the learned potential PET-OMat-S 1.0, 6 runs: 3 to 16 s each on 4 vCPUs (AMD EPYC, Intel Xeon).", "a r²SCAN single point in VASP, to screen a proposed structure, 40 runs (129 atoms): 521 to 1,293 s each on 16 vCPUs (AMD EPYC, Intel Xeon).", "a r²SCAN relaxation in VASP, with the guest's force constants, 2 runs (129 atoms): 3,107 to 4,013 s each on 32 vCPUs (AMD EPYC, Intel Xeon).", "a r²SCAN search for a saddle in VASP, with the guest's force constants and a descent to its ends, 2 runs (129 atoms): 2,402 to 4,108 s each on 32 vCPUs (AMD EPYC, Intel Xeon).", "a r²SCAN search for a saddle in VASP, from an elastic band, with the guest's force constants and a descent to its ends (129 atoms): 13,712 s on 32 vCPUs (AMD EPYC).", "PBEsol single points in VASP, with and without spin, 2 runs (129 atoms): 1,370 to 1,834 s each on 16 vCPUs (AMD EPYC)."]}